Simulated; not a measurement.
{"material": "amorphous SiO₂/largely crystalline HfO₂ with an oxide layer of 50% Ba and 50% La", "family": "dipole layers between amorphous silica and largely crystalline hafnia", "design": {"dopant": "Ba", "codopant": "La", "share": 50}, "added_cations_1e14_per_cm2": {"Ba": 3.63, "La": 3.63}, "method": "Learned potentials made this structure. NEP89 quenched the two films, and PET-MAD relaxed them, and then, with every mass set to 25 u, melted the middle of the stack at 5000 K, held it at 3200 K for 4.5 ps, cooled it to 1400 K in 9 ps and then to 100 K, and relaxed it. r²SCAN at 500 eV (PAW, Γ point, dipole correction) then relaxed it for up to 12 steps, towards 0.12 eV/Å. Atoms tagged 0 stayed where the potentials put them, and those tagged 2 moved as one body. The undoped stacks' and crystalline oxides' values were calculated beforehand in the DFT code, with the same PAW files. A threshold shift is the vacuum step of a blank, which is the same stack with a layer of HfO₂, less this stack's.", "check_against_measurements": "This method missed its check: for six elements, differences between mean shifts were 0.32 V off, where 0.25 was allowed and predicting no change gives 0.44. That supports a large change's direction, and not its size. The other quantities are unchecked. No measured shift was compared for Ba.", "limits": "There is no silicon channel, gate metal or fixed charge, and the layer was put at the interface by hand. The potentials have no explicit long-range electrostatics. PET-MAD's energies favour large dipoles more than r²SCAN's do, so it probably exaggerates differences between layers. The slab's free faces can set its gap. The melt's height is fixed by an assumed volume for each oxide, which the added thickness mostly repeats.", "note": "This is one small glass. Its step scatters from glass to glass by 0.6 to 1.2 V, depending on the layer, so only the mean of many is a prediction. A state's shares are as the DFT code divides it among the atoms, and another division would give other shares.", "zero_of_the_shifts": "The blank only adds HfO₂ to HfO₂, which should shift nothing, yet its vacuum step lies 0.26 ± 0.05 V from that of the stack with no layer, for an unknown cause. So the zero of these shifts is unsure by about that much, and those from the blank were mostly more negative than the measured ones.", "threshold_shift_of_all_cells_V": {"mean": -1.017, "standard_error": 0.071, "cells": 128, "mean_from_the_stack_with_no_layer": -0.752}, "r2SCAN": {"vacuum_step_hafnia_less_silica_eV": 0.081, "slab_gap_eV": 3.967, "highest_filled_state_shares": {"O": 0.95, "Si": 0.0, "Hf": 0.05, "Ba": 0.0, "La": 0.0}, "lowest_empty_state_shares": {"O": 0.47, "Si": 0.06, "Hf": 0.02, "Ba": 0.05, "La": 0.4}, "threshold_shift_V": -1.625, "largest_force_left_eV_per_angstrom": 0.104, "dopants": {"Ba": {"effective_coordination_number": 5.97, "oxygen_bond_angstrom": 2.715, "share_of_its_oxygens_on_Si": 0.58, "share_of_its_oxygens_on_Hf": 0.42}, "La": {"effective_coordination_number": 4.42, "oxygen_bond_angstrom": 2.362, "share_of_its_oxygens_on_Si": 0.5, "share_of_its_oxygens_on_Hf": 0.56}}, "Si_O_Si_bridges": 42, "oxygens_on_one_Si": 12, "O_O_bonds": 0}, "structure_from_the_learned_potentials": {"cell_angstrom": [10.5, 10.5, 30.0], "elements": "O Si Si Si O O O Si O O O O O O O Si O O Si Si O O Si O O Si O O Si O Si O Si O Si O O O Si O O O O O Si Si O O O Si O O O O Si O O Si O O O O O Si O Si O Si Si Si O O O O O Hf O Hf O O Hf Hf Hf Hf Hf O O O Hf O O O O Hf O Hf O O O O O O O O O O O O O Hf O Hf Hf O Hf Hf O O O O Hf Hf O O O Hf O O Hf O Hf Hf Hf O O O Hf O O O O Hf O O O Ba Ba La La O La O O O O O Ba Ba O O O La", "tags": "111010100110101011000100100011101000011111101111011010101000010100111010111121111111212121222221221212221222122122211111211122211122221122122121111111111111111111", "positions_angstrom": [[4.575, 9.916, 13.195], [5.758, 9.307, 10.357], [6.026, 9.09, 13.367], [6.634, 8.382, 7.649], [3.062, 4.007, 16.378], [3.826, 2.789, 8.964], [5.342, 1.896, 13.236], [9.465, 2.589, 8.417], [0.504, 2.255, 7.953], [6.01, 5.942, 11.373], [6.332, 8.626, 11.735], [0.215, 10.23, 7.911], [5.453, 0.346, 10.866], [9.564, 5.928, 6.23], [2.41, 3.615, 11.255], [0.152, 10.073, 6.275], [10.378, 3.401, 11.714], [10.469, 6.82, 14.728], [8.408, 1.641, 5.98], [4.251, 2.934, 7.424], [5.741, 6.997, 7.651], [3.179, 1.317, 12.018], [5.97, 5.375, 7.572], [7.142, 5.053, 6.508], [4.449, 8.673, 9.646], [5.689, 0.572, 6.242], [8.088, 7.968, 7.106], [10.138, 7.206, 8.54], [8.896, 2.893, 11.393], [4.838, 1.42, 16.908], [6.42, 4.555, 10.605], [8.391, 1.663, 7.615], [3.741, 3.736, 10.282], [6.766, 9.087, 9.091], [2.854, 0.858, 6.288], [1.548, 0.157, 5.616], [4.211, 0.313, 5.572], [1.221, 0.974, 10.134], [0.51, 7.095, 9.914], [4.093, 5.288, 13.037], [5.217, 3.461, 10.982], [3.587, 7.391, 11.683], [0.009, 7.968, 11.136], [4.683, 4.481, 7.125], [4.401, 5.991, 11.641], [4.713, 0.778, 12.285], [2.522, 9.529, 11.15], [9.111, 2.155, 9.935], [3.076, 2.492, 6.363], [10.443, 5.217, 14.41], [0.724, 5.533, 10.417], [6.43, 4.784, 9.008], [7.845, 4.104, 11.145], [9.149, 4.119, 8.02], [3.093, 8.26, 10.375], [2.651, 0.53, 7.898], [5.704, 8.002, 14.475], [9.586, 7.378, 7.007], [9.504, 0.503, 5.582], [8.792, 3.213, 5.581], [6.974, 1.133, 5.392], [3.807, 5.366, 10.203], [6.045, 9.573, 6.736], [1.662, 4.693, 16.938], [5.433, 1.809, 7.279], [8.686, 4.574, 6.527], [8.397, 1.852, 12.467], [1.85, 0.45, 11.541], [1.028, 4.488, 11.6], [1.196, 0.878, 8.532], [1.112, 5.086, 13.129], [10.424, 8.464, 6.109], [6.534, 5.665, 20.055], [5.671, 3.633, 15.339], [1.504, 2.432, 20.906], [8.307, 6.652, 19.183], [10.242, 1.236, 22.793], [3.032, 3.686, 20.515], [4.986, 7.88, 20.933], [8.488, 2.629, 21.02], [4.938, 3.569, 17.211], [10.283, 3.502, 20.319], [10.277, 9.153, 20.364], [6.759, 9.315, 20.479], [6.742, 5.015, 24.182], [9.858, 2.171, 18.868], [4.993, 8.967, 24.546], [5.031, 2.766, 20.918], [4.993, 7.599, 23.076], [1.729, 6.294, 17.288], [3.237, 3.765, 22.596], [6.742, 6.483, 22.787], [10.245, 3.764, 22.599], [10.241, 5.014, 24.185], [3.24, 1.236, 22.791], [8.583, 0.762, 18.369], [4.989, 3.718, 24.547], [1.494, 8.964, 24.548], [8.624, 6.82, 17.24], [10.241, 6.484, 22.792], [8.592, 10.3, 20.413], [1.494, 3.717, 24.559], [1.491, 0.907, 24.608], [8.492, 0.91, 24.607], [5.01, 10.455, 20.79], [8.488, 6.162, 24.605], [6.749, 3.763, 22.599], [4.993, 0.908, 24.6], [1.216, 4.092, 18.375], [4.992, 2.349, 23.075], [6.749, 9.012, 22.593], [5.036, 1.296, 19.214], [1.491, 7.599, 23.073], [1.49, 6.16, 24.606], [8.492, 7.601, 23.074], [1.746, 6.404, 19.457], [0.7, 4.418, 15.651], [10.376, 7.357, 19.177], [6.39, 2.963, 18.666], [1.659, 7.787, 20.951], [10.242, 10.261, 24.179], [3.25, 9.267, 20.422], [1.444, 10.207, 20.239], [8.387, 1.063, 16.448], [3.243, 6.484, 22.791], [6.744, 10.264, 24.178], [10.244, 9.013, 22.592], [8.423, 7.816, 20.894], [6.946, 3.778, 20.444], [5.355, 5.559, 17.487], [1.491, 2.352, 23.082], [8.494, 2.353, 23.08], [3.241, 10.26, 24.178], [8.497, 3.718, 24.557], [9.984, 9.826, 18.267], [1.27, 4.974, 20.739], [3.241, 5.013, 24.183], [6.745, 1.235, 22.788], [3.592, 5.445, 19.777], [4.993, 6.161, 24.609], [8.495, 8.967, 24.549], [5.053, 6.704, 19.142], [3.241, 9.012, 22.591], [3.323, 7.872, 18.842], [3.63, 2.794, 18.793], [1.816, 8.282, 13.537], [1.544, 1.28, 17.923], [4.253, 9.586, 16.63], [7.409, 1.885, 14.612], [9.012, 4.559, 14.198], [0.08, 8.008, 16.813], [2.216, 9.36, 16.032], [0.8, 0.184, 12.677], [8.837, 4.803, 19.727], [7.225, 10.104, 13.698], [3.622, 10.425, 18.699], [7.085, 6.014, 15.306], [8.973, 9.966, 11.562], [6.644, 8.012, 18.859], [6.658, 0.171, 18.81], [2.026, 7.567, 9.429], [3.705, 3.392, 14.031]]}, "structure_after_r2SCAN": {"cell_angstrom": [10.5, 10.5, 30.0], "elements": "O Si Si Si O O O Si O O O O O O O Si O O Si Si O O Si O O Si O O Si O Si O Si O Si O O O Si O O O O O Si Si O O O Si O O O O Si O O Si O O O O O Si O Si O Si Si Si O O O O O Hf O Hf O O Hf Hf Hf Hf Hf O O O Hf O O O O Hf O Hf O O O O O O O O O O O O O Hf O Hf Hf O Hf Hf O O O O Hf Hf O O O Hf O O Hf O Hf Hf Hf O O O Hf O O O O Hf O O O Ba Ba La La O La O O O O O Ba Ba O O O La", "tags": "111010100110101011000100100011101000011111101111011010101000010100111010111121111111212121222221221212221222122122211111211122211122221122122121111111111111111111", "positions_angstrom": [[4.594, 9.814, 13.157], [5.704, 9.283, 10.298], [6.038, 8.966, 13.278], [6.634, 8.382, 7.649], [3.268, 3.757, 16.182], [3.826, 2.789, 8.964], [5.4, 1.78, 13.139], [9.465, 2.589, 8.417], [0.504, 2.255, 7.953], [6.047, 5.924, 11.355], [6.282, 8.553, 11.64], [0.215, 10.23, 7.911], [5.372, 0.297, 10.81], [9.564, 5.928, 6.23], [2.458, 3.568, 11.192], [0.152, 10.073, 6.275], [10.431, 3.312, 11.608], [10.451, 6.65, 14.563], [8.408, 1.641, 5.98], [4.251, 2.934, 7.424], [5.741, 6.997, 7.651], [3.139, 1.229, 12.066], [5.97, 5.375, 7.572], [7.142, 5.053, 6.508], [4.427, 8.689, 9.496], [5.689, 0.572, 6.242], [8.088, 7.968, 7.106], [10.138, 7.206, 8.54], [8.918, 2.835, 11.384], [5.196, 1.179, 16.602], [6.46, 4.535, 10.604], [8.391, 1.663, 7.615], [3.785, 3.743, 10.262], [6.766, 9.087, 9.091], [2.854, 0.858, 6.288], [1.548, 0.157, 5.616], [4.211, 0.313, 5.572], [1.212, 0.99, 10.127], [0.555, 7.016, 9.864], [4.068, 5.368, 12.98], [5.243, 3.456, 10.982], [3.642, 7.426, 11.553], [0.078, 7.851, 11.116], [4.683, 4.481, 7.125], [4.431, 6.017, 11.583], [4.682, 0.683, 12.258], [2.508, 9.517, 11.017], [9.082, 2.126, 9.906], [3.076, 2.492, 6.363], [10.522, 5.057, 14.242], [0.765, 5.429, 10.249], [6.43, 4.784, 9.008], [7.88, 4.071, 11.145], [9.149, 4.119, 8.02], [3.092, 8.257, 10.251], [2.651, 0.53, 7.898], [5.711, 7.877, 14.385], [9.586, 7.378, 7.007], [9.504, 0.503, 5.582], [8.792, 3.213, 5.581], [6.974, 1.133, 5.392], [3.848, 5.363, 10.155], [6.045, 9.573, 6.736], [1.863, 4.476, 16.683], [5.433, 1.809, 7.279], [8.686, 4.574, 6.527], [8.441, 1.748, 12.411], [1.819, 0.392, 11.519], [1.058, 4.417, 11.469], [1.196, 0.878, 8.532], [1.133, 5.086, 12.939], [10.424, 8.464, 6.109], [6.818, 5.356, 19.795], [5.863, 3.499, 15.131], [1.825, 2.132, 20.62], [8.585, 6.33, 18.967], [10.566, 0.909, 22.527], [3.347, 3.397, 20.276], [5.296, 7.573, 20.676], [8.794, 2.294, 20.737], [5.179, 3.328, 17.017], [10.597, 3.213, 20.065], [10.585, 8.834, 20.134], [7.056, 9.015, 20.234], [7.066, 4.688, 23.916], [10.183, 1.899, 18.603], [5.317, 8.64, 24.28], [5.35, 2.452, 20.652], [5.317, 7.272, 22.81], [1.997, 6.072, 16.998], [3.561, 3.438, 22.33], [7.065, 6.156, 22.521], [10.569, 3.437, 22.333], [10.565, 4.686, 23.919], [3.563, 0.908, 22.525], [8.886, 0.492, 18.194], [5.313, 3.391, 24.281], [1.818, 8.637, 24.282], [8.86, 6.516, 17.031], [10.564, 6.156, 22.526], [8.898, 9.98, 20.188], [1.818, 3.39, 24.293], [1.815, 0.579, 24.342], [8.815, 0.583, 24.341], [5.304, 10.155, 20.543], [8.812, 5.835, 24.34], [7.072, 3.435, 22.333], [5.316, 0.581, 24.334], [1.404, 3.894, 18.113], [5.316, 2.022, 22.809], [7.073, 8.685, 22.327], [5.339, 0.999, 18.97], [1.815, 7.271, 22.807], [1.814, 5.833, 24.34], [8.816, 7.274, 22.808], [2.044, 6.1, 19.179], [0.924, 4.243, 15.371], [10.662, 7.059, 18.932], [6.669, 2.698, 18.401], [1.972, 7.468, 20.687], [10.566, 9.934, 23.913], [3.553, 8.965, 20.17], [1.752, 9.894, 20.001], [8.648, 0.761, 16.274], [3.567, 6.157, 22.525], [7.068, 9.937, 23.912], [10.568, 8.686, 22.326], [8.735, 7.502, 20.647], [7.261, 3.475, 20.193], [5.647, 5.3, 17.238], [1.815, 2.024, 22.816], [8.818, 2.026, 22.814], [3.565, 9.933, 23.912], [8.821, 3.391, 24.291], [10.288, 9.569, 18.061], [1.605, 4.672, 20.485], [3.564, 4.686, 23.917], [7.069, 0.908, 22.522], [3.892, 5.132, 19.467], [5.317, 5.833, 24.343], [8.819, 8.64, 24.283], [5.346, 6.431, 18.896], [3.565, 8.685, 22.325], [3.62, 7.578, 18.589], [3.902, 2.491, 18.532], [1.802, 8.113, 13.386], [1.831, 0.979, 17.698], [4.455, 9.336, 16.314], [7.5, 1.684, 14.602], [9.124, 4.335, 14.054], [0.276, 7.777, 16.621], [2.364, 9.178, 15.786], [0.751, 0.052, 12.613], [9.124, 4.487, 19.501], [7.272, 9.927, 13.604], [3.929, 10.144, 18.441], [7.254, 5.86, 15.126], [8.968, 9.86, 11.486], [6.947, 7.723, 18.617], [6.964, -0.104, 18.596], [2.041, 7.516, 9.329], [3.854, 3.361, 13.876]]}, "run_times": ["melt and quench of 2 cells with the learned potential PET-MAD, 64 runs (162 atoms): 1,986 to 5,332 s each on 4 vCPUs (AMD EPYC, Intel Xeon).", "r²SCAN relaxation, 128 runs (162 atoms): 138 to 1,000 s each on 16 vCPUs (AMD EPYC, Intel Xeon).", "HSE06 single point, 4 runs (162 atoms): 457 to 751 s each on 16 vCPUs (AMD EPYC)."]}